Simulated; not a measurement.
{"material": "LaSi on AlAs(110)", "family": "semiconductors under one contact", "design": {"semiconductor": "AlAs", "face": "(110)", "contact": "LaSi"}, "name": "LaSi on AlAs(110)", "semiconductor": "AlAs", "semiconductor_face": "(110)", "contact": "LaSi", "contact_structure": "FeB type", "contact_space_group": "Pnma", "spin": "none, so any magnetic order is left out", "terminating_element": null, "segregated_element": null, "method": "Periodic cells of alternating semiconductor and contact, each with two interfaces and its own orientation of the contact, which takes the strain. The learned potential PET-MAD chose each cell's endings and arrangement. Our DFT code then relaxed all but the semiconductor's middle in r²SCAN (PAW, 480 eV). A barrier joins r²SCAN's Fermi level to the bulk's HSE06 band edges through the electrostatic potential in that middle, with spin–orbit coupling in the valence edge. It and the interface energy are means of the cell's two interfaces. The interface energy is against the bulk semiconductor and the strained contact, whose strain energy is the learned potential's, at the chemical potentials given, which are in the middle of any range that is left free, and against the pure element for any added atoms. That with no reservoir has each cell at the potentials that favour it least, of those that the two crystals allow. A relaxation has settled once its forces are under 0.12 eV/Å and the next step promises under 0.03 eV, or once they are under 0.35 eV/Å and two steps have gained under 0.03 eV.", "check_against_measurements": {"summary": "The calculated electron barriers were compared with 84 published values, for cleanly laid metals and a few silicides on 16 semiconductors, and their difference between two semiconductors under one contact was 0.42 eV off (root mean square), or 0.38 eV without two partly finished cases. Diamond, SiC, GaN and ZnO were then set aside, as their barriers had been 0.6 to 1.2 eV off in separate checks of changing the contact, and on the other eleven it was 0.30 eV off, against 0.58 eV for predicting none, with barriers that were 0.16 eV too low on average, and nearly 0.4 eV on ZnS, ZnTe and CdTe. The difference between two contacts on one III–V crystal was worse than predicting none, and so was that between two nitrides or other such compounds on Si or Ge. On Ge, counting a later comparison, six of the seven contacts that were calculated under 0.35 eV measure 0.49 to 0.60. The ordered alloys, InAs, GaSb, AlSb, AlP, BP, BAs, BeTe, CdSe, the polar faces of CdS, compound contacts on any of these but Si and Ge, hole barriers, interface energies and the effect of changing the face are unchecked.", "properties": {"electron barrier": {"bar": "missed, with an error in a change of 0.42 eV, against a bar of 0.40 and 1.50 for predicting no change, once two partly finished cases are counted", "least_change_taken_as_resolved": "0.45 eV"}}, "failed": {"a barrier's change between two contacts on one III–V crystal": "an error in a change of 0.22 eV, against a bar of 0.40 and 0.17 for predicting no change", "a barrier's change between two nitrides or other such compounds on Si or Ge": "an error in a change of 0.36 eV, against a bar of 0.40 and 0.26 for predicting no change"}}, "notes": ["arsenic's chemical potential is against its layers as r²SCAN relaxed them, which lie much further apart than in grey arsenic", "every interface is clean and at 0 K; the search lets the outer 3 to 4 Å of each crystal mix, which for a reactive metal can take up most or all of the contact, as that may be only 11 Å thick", "the search is short and can miss the lowest arrangement, and the barriers have no image lowering or band bending", "the k-mesh is shifted to leave out the zone's centre, so states at a band's very edge aren't sampled; a negative barrier means that the Fermi level lies in the band, and its size is rough", "VASP supplied the band edges' small steps from the k-mesh to the true extrema, and the spin–orbit shift"], "caution": "Some of these results are doubtful; see the notes after them.", "electron_barrier_eV": 1.25, "hole_barrier_eV": 0.75, "hse06_band_gap_eV": 1.99, "interface_energy_J_per_m2": -0.69, "interface_energy_with_no_reservoir_J_per_m2": 0.59, "values_are": "means over the cells", "cells_without_a_result": 0, "barrier_standard_error_eV": 0.14, "barrier_standard_error_is": "from the 0.14 eV by which such a contact's cells usually scatter", "chemical_potentials_against_the_elements_eV": {"Al": -0.63, "As": -0.63, "La": -0.8, "Si": -0.8}, "cells": [{"contact_face": "(100)", "contact_strains_percent": [0.1, -6.5], "area_angstrom2": 45.6, "formula": "Al24As28La18Si12", "electron_barrier_eV": 1.25, "hole_barrier_eV": 0.75, "interface_energy_J_per_m2": -0.69, "rough_electron_barriers_at_the_semiconductors_upper_and_lower_faces_from_the_field_in_its_middle_eV": [1.32, 1.17], "k_mesh": [4, 4, 1], "largest_force_eV_per_angstrom": 0.069, "relaxation_settled": true, "thickest_mixed_layer_angstrom": 2.2, "contact_atoms": 30, "contact_atoms_over_3.6_angstrom_from_the_semiconductors": 20, "structure_from_the_learned_potential": {"lattice_angstrom": [[4.014, 5.676, 0.0], [-4.014, 5.676, 0.0], [-0.01, -2.551, 43.214]], "species": ["Si", "Si", "Si", "Si", "La", "La", "La", "La", "As", "As", "Al", "Al", "La", "La", "As", "As", "As", "As", "Al", "Al", "Al", "Al", "As", "As", "Al", "As", "Al", "As", "Al", "As", "Al", "As", "Al", "As", "Al", "As", "Al", "As", "Al", "As", "Al", "As", "Al", "As", "Al", "As", "Al", "As", "Al", "As", "Al", "As", "As", "As", "Al", "Al", "Al", "Al", "As", "As", "As", "As", "La", "La", "La", "La", "Si", "Si", "Si", "Si", "La", "La", "La", "La", "Si", "Si", "Si", "Si", "La", "La", "La", "La"], "cartesian_positions_angstrom": [[2.007, 4.475, -19.217], [-2.007, 4.475, -19.217], [0.001, 3.113, -18.676], [0.001, 8.79, -18.676], [0.002, 5.979, -17.413], [0.002, 0.303, -17.413], [2.007, 3.159, -16.295], [-2.007, 3.159, -16.295], [2.007, 6.037, -15.077], [-2.007, 6.037, -15.077], [2.014, 4.275, -13.273], [-2.0, 4.275, -13.273], [0.003, 7.26, -12.912], [0.003, 1.584, -12.912], [0.006, 10.058, -11.873], [0.006, 4.382, -11.873], [2.012, 7.15, -10.185], [-2.002, 7.15, -10.185], [0.004, 5.734, -9.84], [0.004, 11.41, -9.84], [2.011, 8.475, -8.097], [-2.003, 8.475, -8.097], [0.004, 9.885, -7.967], [0.004, 4.208, -7.967], [0.0, 0.0, -6.021], [-2.007, 7.095, -6.021], [0.0, 5.676, -6.021], [2.007, 7.095, -6.021], [2.007, 2.838, -4.014], [0.0, 9.934, -4.014], [2.007, 8.514, -4.014], [0.0, 4.257, -4.014], [0.0, 0.0, -2.007], [-2.007, 7.095, -2.007], [0.0, 5.676, -2.007], [2.007, 7.095, -2.007], [-2.007, 8.514, 0.0], [0.0, 9.934, 0.0], [-2.007, 2.838, 0.0], [0.0, 4.257, 0.0], [0.0, 0.0, 2.007], [-2.007, 7.095, 2.007], [0.0, 5.676, 2.007], [2.007, 7.095, 2.007], [2.007, 2.838, 4.014], [0.0, 9.934, 4.014], [-2.007, 2.838, 4.014], [0.0, 4.257, 4.014], [0.0, 0.0, 6.021], [-2.007, 7.095, 6.021], [0.0, 5.676, 6.021], [2.007, 7.095, 6.021], [-0.003, 4.212, 7.984], [-0.003, 9.889, 7.984], [2.005, 8.48, 8.077], [-2.009, 8.48, 8.077], [-0.005, 5.686, 9.902], [-0.005, 11.362, 9.902], [-2.012, 7.154, 10.138], [2.002, 7.154, 10.138], [0.028, 4.583, 12.083], [0.028, 10.259, 12.083], [-0.041, 1.773, 12.684], [-0.041, 7.449, 12.684], [2.01, 4.686, 14.268], [-2.003, 4.686, 14.268], [1.992, 7.56, 15.336], [-2.022, 7.56, 15.336], [-0.009, 6.268, 15.945], [-0.009, 0.592, 15.945], [-0.01, 3.4, 17.288], [-0.01, 9.077, 17.288], [1.999, 6.266, 18.377], [-2.015, 6.266, 18.377], [1.997, 3.418, 19.708], [-2.017, 3.418, 19.708], [-0.01, 4.763, 20.221], [-0.01, 10.439, 20.221], [-0.011, 1.927, 21.561], [-0.011, 7.603, 21.561], [1.998, 4.772, 22.664], [-2.016, 4.772, 22.664]]}, "structure_relaxed_in_r2scan": {"lattice_angstrom": [[4.014, 5.676, 0.0], [-4.014, 5.676, 0.0], [-0.013, -2.528, 43.331]], "species": ["Si", "Si", "Si", "Si", "La", "La", "La", "La", "As", "As", "Al", "Al", "La", "La", "As", "As", "As", "As", "Al", "Al", "Al", "Al", "As", "As", "Al", "As", "Al", "As", "Al", "As", "Al", "As", "Al", "As", "Al", "As", "Al", "As", "Al", "As", "Al", "As", "Al", "As", "Al", "As", "Al", "As", "Al", "As", "Al", "As", "As", "As", "Al", "Al", "Al", "Al", "As", "As", "As", "As", "La", "La", "La", "La", "Si", "Si", "Si", "Si", "La", "La", "La", "La", "Si", "Si", "Si", "Si", "La", "La", "La", "La"], "cartesian_positions_angstrom": [[2.006, 4.45, -19.224], [-2.007, 4.45, -19.224], [-0.0, 3.077, -18.717], [-0.0, 8.753, -18.717], [0.0, 5.952, -17.413], [0.0, 0.275, -17.413], [2.007, 3.19, -16.27], [-2.007, 3.19, -16.27], [2.008, 6.051, -15.055], [-2.006, 6.051, -15.055], [2.01, 4.284, -13.268], [-2.004, 4.284, -13.268], [0.002, 7.251, -12.881], [0.002, 1.575, -12.881], [0.003, 10.074, -11.879], [0.003, 4.398, -11.879], [2.009, 7.162, -10.18], [-2.005, 7.162, -10.18], [0.002, 5.74, -9.827], [0.002, 11.416, -9.827], [2.008, 8.477, -8.09], [-2.006, 8.477, -8.09], [0.001, 9.883, -7.964], [0.001, 4.207, -7.964], [0.0, 0.0, -6.021], [-2.007, 7.095, -6.021], [0.0, 5.676, -6.021], [2.007, 7.095, -6.021], [2.007, 2.838, -4.014], [0.0, 9.934, -4.014], [2.007, 8.514, -4.014], [0.0, 4.257, -4.014], [0.0, 0.0, -2.007], [-2.007, 7.095, -2.007], [0.0, 5.676, -2.007], [2.007, 7.095, -2.007], [-2.007, 8.514, 0.0], [0.0, 9.934, 0.0], [-2.007, 2.838, 0.0], [0.0, 4.257, 0.0], [0.0, 0.0, 2.007], [-2.007, 7.095, 2.007], [0.0, 5.676, 2.007], [2.007, 7.095, 2.007], [2.007, 2.838, 4.014], [0.0, 9.934, 4.014], [-2.007, 2.838, 4.014], [0.0, 4.257, 4.014], [0.0, 0.0, 6.021], [-2.007, 7.095, 6.021], [0.0, 5.676, 6.021], [2.007, 7.095, 6.021], [-0.001, 4.212, 7.972], [-0.001, 9.888, 7.972], [2.006, 8.482, 8.073], [-2.008, 8.482, 8.073], [-0.004, 5.681, 9.884], [-0.004, 11.358, 9.884], [-2.015, 7.16, 10.137], [1.999, 7.16, 10.137], [0.046, 4.556, 12.045], [0.046, 10.232, 12.045], [-0.049, 1.752, 12.664], [-0.049, 7.428, 12.664], [2.016, 4.67, 14.231], [-1.998, 4.67, 14.231], [1.989, 7.572, 15.349], [-2.025, 7.572, 15.349], [-0.01, 6.279, 15.909], [-0.01, 0.603, 15.909], [-0.015, 3.438, 17.259], [-0.015, 9.114, 17.259], [1.994, 6.296, 18.422], [-2.02, 6.296, 18.422], [1.994, 3.402, 19.739], [-2.02, 3.402, 19.739], [-0.013, 4.804, 20.254], [-0.013, 10.481, 20.254], [-0.014, 1.918, 21.581], [-0.014, 7.594, 21.581], [1.994, 4.731, 22.772], [-2.02, 4.731, 22.772]]}}], "notes_on_the_results": {"notes": ["in cell 1 the two interfaces together are rich in the semiconductor's anions, as the search could choose among a face's endings and add atoms; a real contact with fewer to draw on could have another barrier", "in its cell the two crystals have mixed, so the interface isn't abrupt: the barrier there is that of the mixed layer found, and not of the contact's own crystal and face, and the interface energy includes the heat of that reaction, as far as this thin cell and short search let it go", "the search could add or remove atoms at the chemical potentials given, as if from a reservoir, and the interface energy includes what that gained; had the two crystals been their only source, with pure elements left over, the same cells would give 0.59 J/m², or less if those elements reacted in turn"]}, "run_times": ["structure search with the learned potential PET-MAD, 3 runs (82 to 131 atoms): 332 to 549 s each on 16 vCPUs (AMD EPYC).", "r²SCAN relaxation in our DFT code (82 atoms): 84 s on 16 vCPUs (AMD EPYC).", "r²SCAN single point in our DFT code (82 atoms): 190 s on 16 vCPUs (AMD EPYC)."]}